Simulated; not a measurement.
{"formula": "Ag2ScInS4", "space_group": "I-4", "property": "relaxed structure and formation energy", "method": {"name": "r²SCAN", "program": "dft", "known_error": "On compounds other than oxides and halides in our tests, it missed measured formation enthalpies by 0.06 eV per atom and volumes by 1.6% on average. Its competing phases and elements may have used any of our builds. Put on one zero, their energies agreed within 0.13 meV per atom in nine of ten, but about one magnetic run in fifty ended in another state."}, "notes": ["A learned potential took the relaxation's first steps, and DFT finished it. No distortion of lower symmetry was looked for, except any that an order of spins or orbitals brings, so the crystal may be unstable against one.", "The hull is built from a list of measured and predicted phases of these elements, in the same method. Most of those were relaxed by a learned potential and then loosely by DFT, which in a few left the potential's cell as it was.", "In our tests the cohesive energies of 22 transition metals missed by 0.4 eV per atom on average, and a compound carries its elements' errors in proportion.", "A label such as Ag1 counts that element's sites, in the structure's order.", "Our list of phases has no other structure of this formula, so none was compared.", "r²SCAN puts Cu's and Ag's filled d levels too high, so such a compound's gap is typically 0.6 to 1.1 eV too narrow, and can close."], "values": {"formation_energy_eV_per_atom": -0.928, "energy_above_hull_meV_per_atom": 75, "cohesive_energy_eV_per_atom": 3.93, "band_gap_eV": 1.93, "gap_is_direct": false, "least_direct_gap_eV": 2.01, "density_g_per_cm3": 4.29, "volume_Å3_per_atom": 24.4, "magnetic_order": "none", "dimensions_of_bonding": 3, "is_polar": false, "nearest_neighbours_Å": {"Sc–S": 2.45, "In–S": 2.47, "Ag–S": 2.56}, "neighbours": {"Ag1": "4 S at 2.56 Å [AgS₄ tetrahedron]", "Ag2": "4 S at 2.56 Å [AgS₄ tetrahedron]", "Sc": "4 S at 2.45 Å [ScS₄ tetrahedron]", "In": "4 S at 2.47 Å [InS₄ tetrahedron]", "S": "1 Sc at 2.45 Å, 1 In at 2.47 Å and 2 Ag at 2.56 Å"}, "lowest_mixture_of_other_formulas": [{"formula": "AgSc4InS8", "space_group": "F-43m", "share_of_atoms": 0.438, "formation_energy_eV_per_atom": -1.745, "structure_is_from": "our own calculations"}, {"formula": "AgInS2", "space_group": "I-42d", "share_of_atoms": 0.375, "formation_energy_eV_per_atom": -0.576, "structure_is_from": "the Materials Project"}, {"formula": "Ag2S", "space_group": "Cmcm", "share_of_atoms": 0.188, "formation_energy_eV_per_atom": -0.125, "structure_is_from": "the Materials Project"}], "energy_above_that_mixture_meV_per_atom": 75}, "structure": {"cell": {"a": 5.837, "c": 11.459}, "sites": [["Ag", "2a", 0, 0, 0], ["Ag", "2c", 0, 0.5, 0.25], ["Sc", "2b", 0, 0, 0.5], ["In", "2d", 0, 0.5, 0.75], ["S", "8g", 0.2352, 0.2489, 0.6241]], "relaxed_in": "r²SCAN", "before_relaxation": {"source": "a calculated one from the Alexandria database", "space_group": "I-4", "cell": {"a": 5.873, "c": 11.529}, "sites": [["Ag", "2a", 0, 0, 0], ["Ag", "2c", 0, 0.5, 0.25], ["Sc", "2b", 0, 0, 0.5], ["In", "2d", 0, 0.5, 0.75], ["S", "8g", 0.2356, 0.2481, 0.6237]]}}, "notes_on_the_results": {"notes": ["Through its 4 S, each Ag shares corners with 4 Ag (Ag–S–Ag 106°), 4 Sc and 4 In. Through its 4 S, Sc shares corners with 8 Ag and 4 In. Through its 4 S, In shares corners with 8 Ag and 4 Sc.", "The formation energy is relative to fcc Ag, hcp Sc (ferromagnetic in r²SCAN, unlike the real metal; the moments lower that metal by about 40 meV per Sc atom), tetragonal In and orthorhombic S₈.", "No moments survive from a start with parallel spins.", "The band gap is indirect, from a point near k = (0.35, 0.01, 0) to Γ. The least direct gap lies at Γ. Here k is in the reciprocal axes of the conventional cell."]}, "run_times": {"relaxation_and_ground_state": ["The learned potential PET-MAD, first guess at the structure, which DFT may not use (8 atoms): 16 s on 4 vCPUs (AMD EPYC).", "r²SCAN single point, 2 runs (8 atoms): 10 s (200 k-points) and 11 s (4×4×4 k-mesh, spin-polarised) on 4 vCPUs (AMD EPYC).", "r²SCAN relaxation (8 atoms, 4×4×4 k-mesh, 4 steps): 11 s on 4 vCPUs (AMD EPYC).", "r²SCAN single point with band energies, 3 runs (8 atoms, 4×4×4 k-mesh): from 9 s (bands at 13 k-points) to 16 s (bands at 63 k-points) on 4 vCPUs (AMD EPYC), summing to 34 s.", "Together these used 5.5 vCPU-minutes."]}}